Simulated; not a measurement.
{"series": "Adatoms on monolayer WSe₂ under 3% of biaxial tension", "what_changes": "the adatom", "about": "These values are gathered from the members' own records, and the series may have further members that aren't given here. A pair of members is compared in the methods that have both. The methods disagree on it if two put it in opposite orders, each by more than any stated margin, and it's otherwise too close to tell if one is within that margin. Signs are counted likewise. A percentage is null where the mean size is within the margin. Agreement between methods doesn't show that they're right.", "quantities": [{"quantity": "barrier for hopping, in the easiest direction, in eV", "methods_and_checks": ["Plane-wave PAW in the DFT code. Sites and paths were searched on a learned potential that was corrected to each member's first method, and were converged in every semilocal one, while any hybrid's values are single points. A barrier for hopping is the highest saddle on the lowest route that was found from the adatom's lowest site to a copy of it, less that site's energy. On flat faces, mostly of metals, r²SCAN+rVV10's barriers have a median error of 26% against 87 measurements, which misses our mark of 20%. Only 9 of them weren't on metals."], "members": [{"member": "Al", "note": "Its own record lists a doubt.", "r²SCAN+rVV10": 0.332, "rev-vdW-DF2": 0.278, "PBEsol": 0.324, "HSE06": 0.332}, {"member": "Ti", "note": "Its own record lists a doubt.", "r²SCAN+rVV10": 0.41, "HSE06": 0.419}, {"member": "Mn", "note": "Its own record lists a doubt.", "r²SCAN+rVV10": 0.311, "HSE06": 0.243}, {"member": "Co", "note": "Its own record lists a doubt, and the adatom is only metastable on the surface. A rearranged structure has an adsorption energy of -2.37 eV in r²SCAN+rVV10.", "r²SCAN+rVV10": 0.727, "rev-vdW-DF2": 0.869, "PBEsol": 0.946, "HSE06": 0.216}, {"member": "Ni", "note": "Its own record lists a doubt, and the adatom is only metastable on the surface. A rearranged structure has an adsorption energy of -3.15 eV in r²SCAN+rVV10.", "r²SCAN+rVV10": 0.994, "rev-vdW-DF2": 0.893, "PBEsol": 0.963, "HSE06": 0.915}, {"member": "Cu", "r²SCAN+rVV10": 0.298, "rev-vdW-DF2": 0.18, "PBEsol": 0.311, "HSE06": 0.188}, {"member": "Ru", "r²SCAN+rVV10": 1.04, "rev-vdW-DF2": 1.072, "PBEsol": 1.164, "HSE06": 1.04}, {"member": "Ag", "r²SCAN+rVV10": 0.069, "rev-vdW-DF2": 0.062, "PBEsol": 0.081, "HSE06": 0.048}, {"member": "Ir", "r²SCAN+rVV10": 1.277, "rev-vdW-DF2": 1.29, "PBEsol": 1.605, "HSE06": 1.118}, {"member": "Pt", "r²SCAN+rVV10": 0.78, "rev-vdW-DF2": 0.688, "PBEsol": 0.809, "HSE06": 0.735}, {"member": "Au", "r²SCAN+rVV10": 0.018, "rev-vdW-DF2": 0.045, "PBEsol": 0.103, "HSE06": 0.007}]}, {"quantity": "adsorption energy, in eV", "methods_and_checks": ["Plane-wave PAW in the DFT code. Sites and paths were searched on a learned potential that was corrected to each member's first method, and were converged in every semilocal one, while any hybrid's values are single points. An adsorption energy is from the clean slab and the free atom, and is negative where the atom binds. Against 26 measured adsorption energies of metal atoms, nearly all on metals, r²SCAN+rVV10's median error is 26% (0.53 eV; always guessing the measured median gives 15%), and it binds too strongly in 21. That misses our mark of 10%."], "members": [{"member": "Al", "note": "Its own record lists a doubt.", "r²SCAN+rVV10": -1.313, "rev-vdW-DF2": -1.277, "PBEsol": -1.405, "HSE06+D3(BJ)": -1.499}, {"member": "Ti", "note": "Its own record lists a doubt.", "r²SCAN+rVV10": -1.694, "HSE06+D3(BJ)": -1.748}, {"member": "Mn", "note": "Its own record lists a doubt.", "r²SCAN+rVV10": -0.761, "HSE06+D3(BJ)": -0.642}, {"member": "Co", "note": "Its own record lists a doubt, and the adatom is only metastable on the surface. A rearranged structure has an adsorption energy of -2.37 eV in r²SCAN+rVV10.", "r²SCAN+rVV10": -1.877, "rev-vdW-DF2": -2.223, "PBEsol": -2.839, "HSE06+D3(BJ)": -1.035}, {"member": "Ni", "note": "Its own record lists a doubt, and the adatom is only metastable on the surface. A rearranged structure has an adsorption energy of -3.15 eV in r²SCAN+rVV10.", "r²SCAN+rVV10": -2.746, "rev-vdW-DF2": -2.94, "PBEsol": -3.535, "HSE06+D3(BJ)": -2.049}, {"member": "Cu", "r²SCAN+rVV10": -1.427, "rev-vdW-DF2": -1.089, "PBEsol": -1.473, "HSE06+D3(BJ)": -1.183}, {"member": "Mo", "note": "Its own record lists a doubt, and the adatom is only metastable on the surface. A rearranged structure has an adsorption energy of -1.86 eV in r²SCAN+rVV10.", "r²SCAN+rVV10": -0.967, "rev-vdW-DF2": -1.922, "PBEsol": -2.142, "HSE06+D3(BJ)": -1.075}, {"member": "Ru", "r²SCAN+rVV10": -2.379, "rev-vdW-DF2": -2.691, "PBEsol": -3.232, "HSE06+D3(BJ)": -2.344}, {"member": "Ag", "r²SCAN+rVV10": -0.734, "rev-vdW-DF2": -0.608, "PBEsol": -0.721, "HSE06+D3(BJ)": -0.761}, {"member": "Ta", "note": "Its own record lists a doubt, and the adatom is only metastable on the surface. A rearranged structure has an adsorption energy of -4.86 eV in r²SCAN+rVV10.", "r²SCAN+rVV10": -2.571, "rev-vdW-DF2": -2.692, "PBEsol": -3.084, "HSE06+D3(BJ)": -2.675}, {"member": "W", "note": "Its own record lists a doubt, and the adatom is only metastable on the surface. A rearranged structure has an adsorption energy of -3.66 eV in r²SCAN+rVV10.", "r²SCAN+rVV10": -1.475, "rev-vdW-DF2": -1.909, "PBEsol": -2.168, "HSE06+D3(BJ)": -1.732}, {"member": "Ir", "r²SCAN+rVV10": -2.762, "rev-vdW-DF2": -3.044, "PBEsol": -3.649, "HSE06+D3(BJ)": -2.744}, {"member": "Pt", "r²SCAN+rVV10": -2.947, "rev-vdW-DF2": -2.941, "PBEsol": -3.444, "HSE06+D3(BJ)": -2.93}, {"member": "Au", "r²SCAN+rVV10": -0.97, "rev-vdW-DF2": -0.883, "PBEsol": -1.039, "HSE06+D3(BJ)": -0.938}]}]}